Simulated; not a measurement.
{"formula": "C10H10Cu2O12", "space_group": "P2_1/c", "property": "refractive index and optical absorption", "method": {"name": "r²SCAN+rVV10 by independent particles, moved to HSE06's gap, without excitons, local fields, phonons or spin–orbit coupling", "program": "dft", "known_error": "We have no test on magnets, and in our tests on 54 other crystals with direct gaps over 1.2 eV, it missed the refractive index measured below the gap by 3% on average."}, "notes": ["The onsets share the error of HSE06's gap. In our tests on nine magnetic oxides of copper, HSE06's gap was always wider than the measured one, by 1.4 eV on average.", "Coordinates of k are in the reciprocal axes of the conventional cell.", "The remaining notes are on the crystal's structure and ground state.", "r²SCAN binds monovalent Cu in oxides too weakly against divalent Cu and the metal, by about 0.1 eV for each Cu atom in our test against measurement. So it makes Cu₂O unstable against CuO and Cu, though the real one is stable.", "Without a U, the gap in r²SCAN+rVV10 of a compound with moments on an open d shell can be several times too narrow.", "r²SCAN+rVV10 can choose the wrong magnetic order, or give one to a crystal that really has none."], "caution": "Some of these results are doubtful; see the notes after them.", "values": {"refractive_index_at_long_wavelengths": 1.69, "electronic_permittivity": 2.86, "refractive_index_at_589_nm": 1.72, "refractive_index_at_589_nm_by_polarisation": {"at 29° from c": 1.62, "at 54° from a": 1.74, "along b": 1.8}, "birefringence_at_long_wavelengths": 0.166, "birefringence_at_589_nm": 0.18, "abbe_number": 28, "onset_of_direct_absorption_at_1_per_μm_eV": 3.76, "onset_above_band_gap_eV": 0.02, "onset_of_direct_absorption_at_10_per_μm_eV": 3.84, "direct_absorption_at_589_nm_per_μm": 0, "efficiency_of_an_ideal_solar_cell_0.5_μm_thick_by_direct_absorption_percent": 0.4}, "structure": {"cell": {"a": 5.084, "b": 16.351, "c": 8.766, "beta": 115.3}, "sites": [["Cu", "4e", 0.027, 0.1672, 0.3709], ["H", "4e", 0.0649, 0.093, 0.6334], ["H", "4e", -0.0274, 0.69, 0.8505], ["H", "4e", 0.3753, 0.0531, 0.5529], ["H", "4e", 0.3882, 0.602, 0.636], ["H", "4e", 0.4127, 0.613, 0.9839], ["C", "4e", 0.0612, 0.083, 0.0315], ["C", "4e", 0.1042, 0.1732, 0.0563], ["C", "4e", 0.2164, 0.5573, 0.5779], ["C", "4e", 0.2811, 0.0253, 0.1097], ["C", "4e", 0.4148, 0.5507, 0.2771], ["O", "4e", 0.1134, 0.2128, 0.9367], ["O", "4e", 0.0451, 0.6419, 0.926], ["O", "4e", 0.1044, 0.2074, 0.1865], ["O", "4e", 0.2365, 0.499, 0.1841], ["O", "4e", 0.3896, 0.0909, 0.47], ["O", "4e", 0.3571, 0.6257, 0.2839]], "relaxed_in": "r²SCAN+rVV10", "starting_structure": "a measured one from the Crystallography Open Database"}, "ground_state": {"method": "r²SCAN+rVV10", "program": "dft", "energy_above_hull_meV_per_atom": 126, "magnetic_order": "antiferromagnetic", "kind_of_order_is_decided_in_this_method": false}, "notes_on_the_results": {"notes": ["Every transition is moved up by 2.23 eV, which makes the least direct gap 3.74 eV, as in HSE06. That is also its band gap.", "The transition across r²SCAN+rVV10's least direct gap, at the zone-boundary point k = (0.5, 0, 0), is forbidden or nearly so: its Kane energy 2|p|²/m is under 0.01 eV. The first transition at that point whose mean Kane energy is 1 eV or more lies 2.40 eV higher. But absorption is strong just above that gap, so the transition across the least direct gap doesn't describe the edge.", "The polarisations' onsets lie close together: their spread, from where one reaches 1 per μm to where all do, is 0.04 eV.", "Up to 11 eV, the mean ε₂, smoothed by 0.1 eV, has 5 peaks, of which the lowest in energy and the most prominent are 0.80 at 3.9 eV, 3.0 at 6.5 eV, 2.2 at 7.4 eV and 1.6 at 9.2 eV.", "The shift exceeds the gap that it corrects, so the strength of the absorption near the edge is uncertain. Where that absorption is strong, the index is uncertain too, even at long wavelengths. In a magnet one shift for all transitions is crude, and those within an ion's own shell, which colour many such crystals, are missing. Local fields, which are strong in a molecule or a molecular ion, would lower the index most along its bonds, and can halve the birefringence, though they hardly changed a carbonate's.", "The remaining notes are on the crystal's structure and ground state.", "The magnetic order is undecided, since the lowest states are too close to rank with confidence."]}, "run_times": {"this_property": ["HSE06 single point with band energies (68 atoms, 12 k-points, bands at 7 k-points, spin-polarised): 2.3 min on 32 vCPUs (AMD EPYC).", "r²SCAN+rVV10 single point with independent-particle optics (68 atoms, 72 k-points, 321 bands, k·p interpolation between the k-points, spin-polarised): 6.2 min on 16 vCPUs (AMD EPYC).", "r²SCAN+rVV10 single point with independent-particle optics (68 atoms, 72 k-points, 1 k-point for the optics, 88 empty bands, spin-polarised): 4.6 min on 16 vCPUs (AMD EPYC).", "Together these used 4.1 vCPU-hours."]}}